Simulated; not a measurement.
{"formula": "Ru2Si", "space_group": "C2/m", "property": "surface energy and work function", "of": {"face": "(1 0 0)", "termination": "Ru, with Si at 0.45 Å beneath it as cut"}, "method": {"name": "r²SCAN on a slab", "program": "dft", "known_error": "In our r²SCAN tests, work functions were 0.2 eV too low on average and up to 0.7 (37 faces of 16 crystals), and five elements' mean surface energies within 21% of measurement; compounds' are untested."}, "notes": ["The surface stress is rough: in our test on one face of a metal, it went from 0.8 to 1.9 N/m with the mesh and the thickness.", "The cut breaks 25.1 Ru–Ru (2.69 to 2.75 Å) and 25.1 Ru–Si (2.49 Å) bonds per nm², for the two new faces together.", "The slab is bare and stoichiometric. A learned potential (PET-OMat) chose its cut and starting positions, from which r²SCAN relaxed it. A reconstruction may have been missed, and no other thickness was tried."], "caution": "The crystal's structure or ground state is in some doubt; see the notes after the results.", "structure": {"cell": {"a": 10.109, "b": 2.833, "c": 5.633, "beta": 105.68}, "sites": [["Ru", "4i", 0.0279, 0, 0.2722], ["Ru", "4i", 0.3087, 0, 0.3524], ["Si", "4i", 0.3549, 0, 0.9563]], "relaxed_in": "r²SCAN", "starting_structure": "a calculated one from the Alexandria database", "slab": {"atoms": 18, "thickness_A": 14.6, "surface_cell": {"a": 2.83, "b": 5.63, "gamma": 90.0}}}, "values": {"surface_energy_J_per_m2": 2.8, "work_function_eV": 4.68, "tensile_surface_stress_averaged_over_directions_N_per_m": 3.1, "outer_atoms_move_out_from_slab_middle_A": {"Ru": -0.2}}, "ground_state": {"method": "r²SCAN", "program": "dft", "energy_above_hull_meV_per_atom": 61, "magnetic_order": "none"}, "notes_on_the_results": {"notes": ["Another cut of this face gives 2.83 J/m².", "The remaining notes are on the crystal's structure and ground state.", "Another structure of this formula, one from the Materials Project in space group Pnma, lies 22 meV per atom below the crystal."]}, "run_times": {"this_property": ["The learned potential PET-OMat, first guess at the structure, which DFT may not use (6 atoms): 12 s on 4 vCPUs (AMD EPYC).", "The learned potential PET-OMat, screening and relaxations of candidate slabs, 3 runs (at most 112 atoms): from 31 s (1 face) to 2.0 min (14 faces) on 16 vCPUs (AMD EPYC), summing to 3.0 min.", "r²SCAN relaxation in a fixed cell, 4 runs (cell with vacuum): from 14 s (18 atoms, 91 k-points, 6 steps) to 80 s (24 atoms, 78 k-points, 6 steps) on 16 vCPUs, summing to 2.4 min.", "r²SCAN single point, 7 runs: from 12 s (6 atoms, 2,800 k-points) to 2.2 min (24 atoms, 180 k-points, cell with vacuum) on 16 vCPUs, summing to 5.4 min.", "Together these used 2.9 vCPU-hours.", "These runs were for 4 cuts of its faces together."]}}